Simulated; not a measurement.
{"formula": "KNa2POS3", "space_group": "Cm", "property": "band gap", "method": {"name": "HSE06, without phonons or spin–orbit coupling, but for the values that name the coupling", "program": "dft", "known_error": "In our tests on crystals other than halides to which it gave 4 to 6 eV, HSE06 missed 14 measured band gaps by 0.4 eV on average, nearly always too narrow, and 28 edges of absorption by as much, either way."}, "notes": ["Coordinates of k are in the reciprocal axes of the conventional cell."], "structure": {"cell": {"a": 7.748, "b": 9.557, "c": 5.748, "beta": 124.32}, "sites": [["K", "2a", 0, 0, 0], ["Na", "4b", 0.0228, 0.2825, 0.4739], ["P", "2a", 0.4754, 0, 0.012], ["O", "2a", 0.4546, 0, 0.2615], ["S", "2a", 0.1872, 0, 0.6372], ["S", "4b", 0.1339, 0.3234, 0.028]], "relaxed_in": "r²SCAN", "starting_structure": "a calculated one from the Open Quantum Materials Database"}, "values": {"band_gap_eV": 4.26, "gap_type": "indirect", "valence_top_at": "zone-boundary point k = (1, 0, −0.5)", "conduction_bottom_at": "Γ", "least_direct_gap_eV": 4.39, "least_direct_gap_at": "zone-boundary point k = (1, 0, −0.5)", "band_gap_with_spin_orbit_eV": 4.26}, "ground_state": {"method": "r²SCAN", "program": "dft", "energy_above_hull_meV_per_atom": 26, "band_gap_eV": 3.63, "magnetic_order": "none"}, "notes_on_the_results": {"notes": ["Spin–orbit coupling doesn't change the gap in r²SCAN on this structure, and so is taken not to change HSE06's."]}, "run_times": {"this_property": ["HSE06 single point with band energies (8 atoms, 36 k-points, bands at 6 k-points): 17 s on 16 vCPUs (Intel Xeon).", "r²SCAN+SOC single point with band energies (8 atoms, 60 k-points, with a search for the band edges over many further k-points): 51 s on 16 vCPUs (Intel Xeon).", "Together these used 18 vCPU-minutes.", "Of these, the runs added for a study of the band edges with spin–orbit coupling (methods run: r²SCAN+SOC) used 14 vCPU-minutes.", "A calculation may also rest on runs that weren't added for it."]}}